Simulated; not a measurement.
{"formula": "Fe2Cr3O12", "space_group": "P2_1/c", "property": "Bader charges", "method": {"name": "r²SCAN+U (U = 2.5 eV on Fe and 1 eV on Cr), with Bader's analysis of the density", "program": "our DFT code", "known_error": "In our tests on over 100 crystals, our DFT code's and VASP's mean charges of an element differed by 0.01 e in the median, and by about 0.3 e at most, in perchlorates, where our DFT code's match a calculation with all the electrons."}, "notes": ["A Bader charge is not an oxidation state: in a salt it's usually smaller, and in an alloy it also counts how the atoms share the space.", "Our own script averages the atoms' charges, and gives any maximum of the density on a bond between two like atoms of a non-metal or metalloid to those atoms.", "The remaining notes are on the crystal's structure and ground state.", "In our tests on oxides, the gap in r²SCAN with a U missed measured ones by 0.5 eV on average, and was about as often too wide as too narrow.", "r²SCAN+U can choose the wrong magnetic order, or give one to a crystal that really has none."], "values": {"mean_charges_e": {"Fe": 2.05, "Cr": 2.24, "O": -0.9}, "mean_basin_volumes_Å3": {"Fe": 7.5, "Cr": 7.3, "O": 16.6}}, "structure": {"cell": {"a": 8.81, "b": 9.024, "c": 15.016, "beta": 125.14}, "sites": [["Fe", "4e", 0.1286, 0.0347, 0.3795], ["Fe", "4e", 0.3705, 0.0316, 0.1179], ["Cr", "4e", 0.0377, 0.6171, 0.6434], ["Cr", "4e", 0.2512, 0.121, 0.6481], ["Cr", "4e", 0.4589, 0.7493, 0.9902], ["O", "4e", 0.0297, 0.7154, 0.1824], ["O", "4e", 0.0978, 0.0018, 0.2407], ["O", "4e", 0.1003, 0.0802, 0.6746], ["O", "4e", 0.1653, 0.0786, 0.5219], ["O", "4e", 0.1895, 0.6093, 0.613], ["O", "4e", 0.1702, 0.0762, 0.963], ["O", "4e", 0.2664, 0.6556, 0.9375], ["O", "4e", 0.2919, 0.2, 0.1669], ["O", "4e", 0.3627, 0.1392, 0.4353], ["O", "4e", 0.4427, 0.0258, 0.7297], ["O", "4e", 0.4664, 0.6798, 0.3922], ["O", "4e", 0.4684, 0.6191, 0.5683]], "relaxed_in": "r²SCAN+U (U = 2.5 eV on Fe and 1 eV on Cr)", "starting_structure": "a calculated one from the Materials Project"}, "ground_state": {"method": "r²SCAN+U", "program": "our DFT code", "energy_above_hull_meV_per_atom": 0, "magnetic_order": "antiferromagnetic"}, "notes_on_the_results": {"notes": ["The basins leave out 3% of the cell, where the density is under 0.001 electrons per bohr³."]}, "run_times": {"this_property": ["Our DFT code, r²SCAN+U single point with Bader charges (68 atoms, 48 k-points, spin-polarised): 6.9 min on 16 vCPUs (AMD EPYC)."]}}